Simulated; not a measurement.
{"material": "CuZn(110) on Sr-ended SrHfO₃(010) (orthorhombic perovskite structure)", "family": "metal films on oxides and halides", "design": {"metal": "CuZn(110)", "substrate": "SrHfO3(010):Sr"}, "interface": "CuZn(110) on Sr-ended SrHfO₃(010) (orthorhombic perovskite structure)", "metal_structure": "caesium chloride", "model": "A clean film on a clean face, at 0 K. It is strained to a common cell with at least six of its atoms to a layer, and never to a smaller one or a multiple of that, even where the two lattices match, so it usually meets the face at many different sites. The work of adhesion is the work to part them, or twice the metal's surface energy if that is less. The contact angle follows from it by the Young–Dupré equation.", "method": "r²SCAN+rVV10 with PAW at 450 eV, in the DFT code. The learned potential PET-MAD searched for the face's reconstruction and the film's placing, and DFT relaxed the lowest that it found, with the ceramic's lower half held and the film's outer layers rigid. There is no dipole correction. Each material's crystal and surface energy, and an insulator's band edges, were calculated once beforehand, and aren't among this design's timed runs.", "check_against_measurements": {"summary": "The work of adhesion was compared with published wetting, mostly read at second hand (Harding 1970, Ogino 1973, Li 1992, Gladkikh 2015, and others). Nearly all is of liquid drops, whose works were divided by 0.78, the median ratio of the liquids' measured tensions to the calculated surface energies. On 46 pairs, changes were 0.73 J/m² off, against 0.84 for predicting none, but changes of substrate alone were no better than predicting none, and Fe, Co and Ni on silica came out about 1 J/m² too low. So the least change is supported only for a change of metal. A single contact angle, fitted to all pairs, does better, at 0.60. Pairs that reacted in the laboratory were left out, though some are allowed here, such as Ti on MgO. The angle was not scored, and the height and the barrier are unchecked. Three pairs that were found later, on Y₂O₃ and BaTiO₃, were missed by 0.4 to 0.6 J/m², and leave those figures nearly as they are. Only 16 of the listed crystals were compared, so the rest are unchecked, as are films of Sb, Bi and compounds.", "properties": {"work of adhesion": {"bar": "missed, with an error in a change of 0.73 J/m² where at most 0.45 was allowed, and 73% of signs right where 80% were needed", "least_change_taken_as_resolved": "0.8 J/m²"}}, "failed": {"a work of adhesion's change between two substrates": "an error in a change of 0.68 J/m², against a bar of 0.45 and 0.60 for predicting no change"}}, "warnings": ["This face's ending names its highest atoms, or an ionic crystal's highest cation, which needn't make up its whole outer plane.", "The film is perfectly ordered, and none of its elements is let gather at a face. Its contact angle is only formal."], "work_of_adhesion_J_per_m2": 0.77, "work_to_part_J_per_m2": 0.77, "work_to_part_before_sides_relax_J_per_m2": 1.22, "work_to_part_by_PET_MAD_J_per_m2": 0.6, "given_back_as_sides_relax_J_per_m2": {"film": 0.38, "ceramic": 0.08}, "contact_angle_degrees": 122, "metal_surface_energy_J_per_m2": 1.61, "ceramic_surface_energy_mean_of_both_faces_J_per_m2": 1.52, "first_layer_above_highest_ceramic_atom_angstrom": 2.79, "first_layer_to_nearest_ceramic_atom": {"Cu–Sr": {"least_angstrom": 3.35, "mean_angstrom": 3.56, "film_atoms": 8, "film_atoms_near_the_least": 6, "near_means_within_angstrom": 0.35}, "Cu–O": {"least_angstrom": 3.39, "mean_angstrom": 3.63, "film_atoms": 8, "film_atoms_near_the_least": 4, "near_means_within_angstrom": 0.35}, "Cu–Hf": {"least_angstrom": 5.24, "mean_angstrom": 5.39, "film_atoms": 8, "film_atoms_near_the_least": 8, "near_means_within_angstrom": 0.35}, "Zn–Sr": {"least_angstrom": 3.21, "mean_angstrom": 3.37, "film_atoms": 8, "film_atoms_near_the_least": 8, "near_means_within_angstrom": 0.35}, "Zn–O": {"least_angstrom": 1.9, "mean_angstrom": 3.0, "film_atoms": 8, "film_atoms_near_the_least": 3, "near_means_within_angstrom": 0.35}, "Zn–Hf": {"least_angstrom": 3.93, "mean_angstrom": 4.89, "film_atoms": 8, "film_atoms_near_the_least": 3, "near_means_within_angstrom": 0.35}}, "in_the_top_angstrom_of_a_cell_of_the_bare_face": "2 O and 2 Sr", "area_angstrom2": 99.8, "film_principal_strains": [0.0499, -0.0054], "angle_as_laid_between_film_shortest_in_plane_bond_and_face_shortest_repeat_degrees": 33.8, "k_mesh": [5, 2, 1], "electron_barrier_with_HSE06_edges_eV": 2.99, "ceramic_HSE06_gap_on_its_mesh_eV": 5.88, "barrier_range_over_the_middle_atoms_eV": 0.79, "barrier_definition": "The bulk's HSE06 conduction edge, lined up on the electrostatic potential at the slab's middle atoms, less the slab's r²SCAN+rVV10 Fermi level. The range is the span of those atoms' line-ups. That span is between single sites of a thin, relaxed slab, and isn't the mean's error. In 173 test designs the innermost atoms alone moved the mean by at most about 0.25 eV.", "bulk_HSE06_and_r2SCAN_edges_seconds_on_16_CPUs": 79, "crystals": ["SrHfO₃ is indexed in Pnma, with a = 5.781 Å, b = 8.139 Å, c = 5.754 Å, as DFT relaxed it. It started from the Materials Project's entry mp-3378, which PET-MAD relaxed first.", "CuZn is indexed in Pm-3m, with a = 2.906 Å, as DFT relaxed it. It started from the Crystallography Open Database's entry 9008814, which PET-MAD relaxed first."], "structure_relaxed_by_PET_MAD": {"cell_angstrom": [[0.0, 5.781, 0.0], [-17.261, 0.0, 0.0], [0.0, 0.0, 26.499]], "elements": ["Sr", "Sr", "Sr", "Sr", "Sr", "Sr", "O", "O", "O", "O", "O", "O", "O", "O", "O", "O", "O", "O", "Hf", "Hf", "Hf", "Hf", "Hf", "Hf", "O", "O", "O", "O", "O", "O", "Sr", "Sr", "Sr", "Sr", "Sr", "Sr", "O", "O", "O", "O", "O", "O", "O", "O", "O", "O", "O", "O", "Hf", "Hf", "Hf", "Hf", "Hf", "Hf", "O", "O", "O", "O", "O", "O", "Zn", "Zn", "Zn", "Zn", "Zn", "Zn", "Zn", "Zn", "Cu", "Cu", "Cu", "Cu", "Cu", "Cu", "Cu", "Cu", "Zn", "Zn", "Zn", "Zn", "Zn", "Zn", "Zn", "Zn", "Cu", "Cu", "Cu", "Cu", "Cu", "Cu", "Cu", "Cu", "Zn", "Zn", "Zn", "Zn", "Zn", "Zn", "Zn", "Zn", "Cu", "Cu", "Cu", "Cu", "Cu", "Cu", "Cu", "Cu", "Zn", "Zn", "Zn", "Zn", "Zn", "Zn", "Zn", "Zn", "Cu", "Cu", "Cu", "Cu", "Cu", "Cu", "Cu", "Cu"], "positions_angstrom": [[-11.479, 0.226, 11.746], [-5.867, 0.149, 11.734], [-0.078, 0.125, 11.728], [-8.61, 3.108, 11.748], [-2.941, 3.116, 11.787], [-14.228, 3.034, 11.72], [-6.06, 2.808, 11.87], [-0.473, 2.758, 11.853], [-11.814, 2.751, 11.772], [-8.305, 5.639, 11.775], [-2.487, 5.614, 11.78], [-13.998, 5.685, 11.86], [-9.817, 1.696, 10.028], [-4.083, 1.685, 10.066], [-15.628, 1.64, 10.112], [-10.316, 4.59, 10.02], [-4.55, 4.558, 10.062], [-16.03, 4.519, 10.102], [-8.638, 0.016, 9.816], [-2.884, 0.013, 9.837], [-14.387, 0.002, 9.815], [-11.487, 2.91, 9.812], [-5.75, 2.896, 9.798], [-17.277, 2.885, 9.799], [-6.942, 1.214, 9.55], [-1.203, 1.216, 9.51], [-12.752, 1.228, 9.524], [-7.409, 4.1, 9.531], [-1.638, 4.114, 9.501], [-13.186, 4.112, 9.539], [-8.598, 2.738, 7.725], [-2.844, 2.738, 7.725], [-14.352, 2.738, 7.725], [-5.786, 5.629, 7.725], [-0.032, 5.629, 7.725], [-11.54, 5.629, 7.725], [-9.036, 0.087, 7.725], [-3.282, 0.087, 7.725], [-14.79, 0.087, 7.725], [-11.102, 2.977, 7.725], [-5.348, 2.977, 7.725], [-16.856, 2.977, 7.725], [-7.269, 4.258, 6.043], [-1.515, 4.258, 6.043], [-13.023, 4.258, 6.043], [-7.115, 1.368, 6.042], [-1.362, 1.368, 6.042], [-12.869, 1.368, 6.042], [-11.451, 2.867, 5.801], [-5.697, 2.867, 5.801], [-17.205, 2.867, 5.801], [-8.687, 5.758, 5.801], [-2.933, 5.758, 5.801], [-14.44, 5.758, 5.801], [-10.18, 4.439, 5.5], [-4.426, 4.439, 5.5], [-15.933, 4.439, 5.5], [-9.958, 1.549, 5.503], [-4.205, 1.549, 5.503], [-15.712, 1.549, 5.503], [-14.16, 5.809, 13.832], [-9.982, 5.494, 14.838], [-5.855, 5.459, 14.908], [-18.436, 5.299, 14.872], [-14.192, 8.353, 14.905], [-10.089, 8.401, 14.833], [-5.857, 8.654, 13.87], [-17.393, 8.681, 13.728], [-16.283, 6.841, 14.906], [-12.133, 6.861, 14.912], [-7.855, 7.103, 14.833], [-4.07, 7.188, 14.853], [-15.93, 4.371, 14.856], [-12.25, 4.233, 14.833], [-7.934, 3.961, 14.907], [-3.773, 3.986, 14.918], [-16.443, 5.503, 16.974], [-12.046, 5.499, 16.96], [-7.751, 5.53, 16.854], [-3.373, 5.583, 16.765], [-16.348, 8.46, 16.81], [-12.101, 8.432, 16.848], [-7.746, 8.387, 16.949], [-3.401, 8.364, 16.905], [-14.265, 6.857, 16.879], [-9.945, 6.964, 16.914], [-5.618, 6.993, 16.895], [-18.486, 7.04, 16.747], [-14.24, 4.157, 16.846], [-9.899, 4.057, 16.923], [-5.587, 4.0, 16.908], [-18.612, 3.974, 16.914], [-13.917, 5.507, 18.944], [-9.602, 5.507, 18.944], [-5.286, 5.507, 18.944], [-18.232, 5.507, 18.944], [-13.917, 8.398, 18.944], [-9.602, 8.398, 18.944], [-5.286, 8.398, 18.944], [-18.232, 8.398, 18.944], [-16.074, 6.953, 18.944], [-11.759, 6.953, 18.944], [-7.444, 6.953, 18.944], [-3.129, 6.953, 18.944], [-16.074, 4.062, 18.944], [-11.759, 4.062, 18.944], [-7.444, 4.062, 18.944], [-3.129, 4.062, 18.944], [-16.074, 5.507, 20.999], [-11.759, 5.507, 20.999], [-7.444, 5.507, 20.999], [-3.129, 5.507, 20.999], [-16.074, 8.398, 20.999], [-11.759, 8.398, 20.999], [-7.444, 8.398, 20.999], [-3.129, 8.398, 20.999], [-13.917, 6.953, 20.999], [-9.602, 6.953, 20.999], [-5.286, 6.953, 20.999], [-18.232, 6.953, 20.999], [-13.917, 4.062, 20.999], [-9.602, 4.062, 20.999], [-5.286, 4.062, 20.999], [-18.232, 4.062, 20.999]]}, "structure_relaxed_by_DFT": {"cell_angstrom": [[0.0, 5.781, 0.0], [-17.261, 0.0, 0.0], [0.0, 0.0, 26.499]], "elements": ["Sr", "Sr", "Sr", "Sr", "Sr", "Sr", "O", "O", "O", "O", "O", "O", "O", "O", "O", "O", "O", "O", "Hf", "Hf", "Hf", "Hf", "Hf", "Hf", "O", "O", "O", "O", "O", "O", "Sr", "Sr", "Sr", "Sr", "Sr", "Sr", "O", "O", "O", "O", "O", "O", "O", "O", "O", "O", "O", "O", "Hf", "Hf", "Hf", "Hf", "Hf", "Hf", "O", "O", "O", "O", "O", "O", "Zn", "Zn", "Zn", "Zn", "Zn", "Zn", "Zn", "Zn", "Cu", "Cu", "Cu", "Cu", "Cu", "Cu", "Cu", "Cu", "Zn", "Zn", "Zn", "Zn", "Zn", "Zn", "Zn", "Zn", "Cu", "Cu", "Cu", "Cu", "Cu", "Cu", "Cu", "Cu", "Zn", "Zn", "Zn", "Zn", "Zn", "Zn", "Zn", "Zn", "Cu", "Cu", "Cu", "Cu", "Cu", "Cu", "Cu", "Cu", "Zn", "Zn", "Zn", "Zn", "Zn", "Zn", "Zn", "Zn", "Cu", "Cu", "Cu", "Cu", "Cu", "Cu", "Cu", "Cu"], "positions_angstrom": [[-11.452, 0.232, 11.716], [-5.892, 0.144, 11.687], [-0.08, 0.135, 11.684], [-8.636, 3.112, 11.712], [-2.94, 3.12, 11.758], [-14.205, 3.027, 11.671], [-6.092, 2.806, 11.86], [-0.465, 2.76, 11.862], [-11.768, 2.772, 11.775], [-8.353, 5.661, 11.778], [-2.491, 5.621, 11.787], [-13.982, 5.686, 11.859], [-9.817, 1.707, 9.998], [-4.096, 1.68, 10.07], [-15.639, 1.63, 10.116], [-10.319, 4.603, 9.995], [-4.541, 4.551, 10.064], [-16.016, 4.511, 10.104], [-8.642, 0.023, 9.8], [-2.886, 0.018, 9.837], [-14.383, 0.004, 9.803], [-11.481, 2.919, 9.799], [-5.75, 2.898, 9.783], [-17.27, 2.889, 9.785], [-6.952, 1.226, 9.549], [-1.213, 1.229, 9.522], [-12.762, 1.248, 9.542], [-7.398, 4.119, 9.542], [-1.629, 4.124, 9.519], [-13.179, 4.122, 9.539], [-8.598, 2.738, 7.725], [-2.844, 2.738, 7.725], [-14.352, 2.738, 7.725], [-5.786, 5.629, 7.725], [-0.032, 5.629, 7.725], [-11.54, 5.629, 7.725], [-9.036, 0.087, 7.725], [-3.282, 0.087, 7.725], [-14.79, 0.087, 7.725], [-11.102, 2.977, 7.725], [-5.348, 2.977, 7.725], [-16.856, 2.977, 7.725], [-7.269, 4.258, 6.043], [-1.515, 4.258, 6.043], [-13.023, 4.258, 6.043], [-7.115, 1.368, 6.042], [-1.362, 1.368, 6.042], [-12.869, 1.368, 6.042], [-11.451, 2.867, 5.801], [-5.697, 2.867, 5.801], [-17.205, 2.867, 5.801], [-8.687, 5.758, 5.801], [-2.933, 5.758, 5.801], [-14.44, 5.758, 5.801], [-10.18, 4.439, 5.5], [-4.426, 4.439, 5.5], [-15.933, 4.439, 5.5], [-9.958, 1.549, 5.503], [-4.205, 1.549, 5.503], [-15.712, 1.549, 5.503], [-14.115, 5.815, 13.818], [-9.983, 5.51, 14.791], [-5.916, 5.456, 14.859], [-18.304, 5.315, 14.876], [-14.158, 8.352, 14.856], [-10.106, 8.43, 14.774], [-5.915, 8.668, 13.833], [-17.336, 8.689, 13.711], [-16.231, 6.843, 14.894], [-12.098, 6.87, 14.898], [-7.897, 7.104, 14.816], [-4.152, 7.197, 14.827], [-15.87, 4.374, 14.838], [-12.226, 4.229, 14.819], [-7.974, 3.963, 14.883], [-3.858, 3.967, 14.908], [-16.423, 5.5, 16.944], [-12.034, 5.498, 16.922], [-7.762, 5.53, 16.808], [-3.364, 5.587, 16.7], [-16.339, 8.466, 16.771], [-12.097, 8.437, 16.812], [-7.74, 8.391, 16.902], [-3.404, 8.353, 16.859], [-14.236, 6.868, 16.822], [-9.939, 6.983, 16.852], [-5.628, 6.972, 16.864], [-18.468, 7.027, 16.755], [-14.221, 4.16, 16.793], [-9.889, 4.056, 16.872], [-5.586, 4.019, 16.873], [-18.623, 3.983, 16.882], [-13.915, 5.509, 18.883], [-9.6, 5.509, 18.883], [-5.284, 5.509, 18.883], [-18.23, 5.509, 18.883], [-13.915, 8.4, 18.883], [-9.6, 8.4, 18.883], [-5.284, 8.4, 18.883], [-18.23, 8.4, 18.883], [-16.072, 6.954, 18.883], [-11.757, 6.954, 18.883], [-7.442, 6.954, 18.883], [-3.127, 6.954, 18.883], [-16.072, 4.064, 18.883], [-11.757, 4.064, 18.883], [-7.442, 4.064, 18.883], [-3.127, 4.064, 18.883], [-16.072, 5.509, 20.938], [-11.757, 5.509, 20.938], [-7.442, 5.509, 20.938], [-3.127, 5.509, 20.938], [-16.072, 8.4, 20.938], [-11.757, 8.4, 20.938], [-7.442, 8.4, 20.938], [-3.127, 8.4, 20.938], [-13.915, 6.954, 20.938], [-9.6, 6.954, 20.938], [-5.284, 6.954, 20.938], [-18.23, 6.954, 20.938], [-13.915, 4.064, 20.938], [-9.6, 4.064, 20.938], [-5.284, 4.064, 20.938], [-18.23, 4.064, 20.938]]}, "run_times": ["search of a film's placings with PET-MAD (124 atoms): 132 s on 16 vCPUs (AMD EPYC).", "r²SCAN+rVV10 relaxation of a slab, 5 runs (60 to 124 atoms): 84 to 1,265 s each on 16 vCPUs (AMD EPYC).", "r²SCAN+rVV10 levels of a slab (124 atoms): 164 s on 16 vCPUs (AMD EPYC)."]}